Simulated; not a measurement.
{"formula": "AgAlTe2", "space_group": "I-42d", "property": "point defect", "of": {"defect": "Si on Al's site"}, "method": {"name": "DD-RSH-CAM supercell at one k-point, with the atoms held where r²SCAN+rVV10 left them after a search in PBEsol, and corrected for its size", "program": "VASP 6.6.1, with our DFT code for the band gap and the permittivities, and pydefect 0.10.1 for the correction", "known_error": "Seventeen donors' levels were 0.19 eV from measured ones on average, but the six deeper than 0.1 eV were 0.4 off and the worst 1.7."}, "notes": ["Charges from +1 to −3 were calculated, in a supercell of 48 atoms whose images lie 11.7 Å apart. There, at one mean-value k-point, away from Γ, VASP relaxed 18 defect structures with PBEsol, and then, with r²SCAN+rVV10, the best at each charge that the defect held. A relaxation stops, often at its first step in the second functional, once it is predicted to gain under 4 meV more in the first or 8 meV in the second, and that gain is counted. One that runs out of steps may have up to 50 meV left. The size correction (after Kumagai and Oba) uses a static permittivity of 9.3 to 9.4 by axis.", "Only the nearest neighbours are listed, so longer bonds may be left out.", "The remaining notes are on the crystal's structure and ground state.", "r²SCAN+rVV10 puts Cu's and Ag's filled d levels too high, so such a compound's gap is typically 0.6 to 1.1 eV too narrow, and can close.", "With spin–orbit coupling a gap in r²SCAN+rVV10 is usually too narrow, so it needn't be nearer the real one than the gap without."], "caution": "Some of these results are doubtful; see the notes after them.", "values": {"host_band_gap_eV": 2.49, "stable_charges": [1, -1], "further_charges_may_be_stable": true, "transition_levels": [{"charges": "+1/-1", "above_valence_band_eV": 1.6, "below_conduction_band_eV": 0.89}]}, "structure": {"cell": {"a": 6.344, "c": 12.019}, "sites": [["Ag", "4a", 0, 0, 0], ["Al", "4b", 0, 0, 0.5], ["Te", "8d", 0.2706, 0.25, 0.125]], "relaxed_in": "r²SCAN+rVV10", "starting_structure": "a measured one from the Crystallography Open Database"}, "ground_state": {"method": "r²SCAN+rVV10", "program": "our DFT code", "energy_above_hull_meV_per_atom": 0, "magnetic_order": "none"}, "notes_on_the_results": {"notes": ["VASP then ran DD-RSH-CAM on five of the defect's structures and on the perfect cell, with the atoms held. Those are the states that were stable in r²SCAN or might become so, and the hybrid hasn't tested any other charge. The valence-band top is the perfect cell's highest level, moved by r²SCAN's step from its k-point to the true top, and the gap of 2.5 eV is DD-RSH-CAM's by our DFT code. These values leave out spin–orbit coupling, which narrows the ground state's gap by 0.16 eV. DD-RSH-CAM's share of exact exchange falls from 100% at short range to 13% at long range, which is the inverse of the crystal's electronic permittivity, and is half way between at 0.4 Å.", "As the Fermi level rises through the gap, the defect's charge goes from +1 to −1. (+1/−1) lies 1.60 eV above the valence-band top and 0.89 eV below the conduction-band bottom. It takes more than one electron at once, but there the charge 0 lies 0.01 eV higher, so near that a negative U isn't shown.", "Counting from the valence-band top, the study from r²SCAN+rVV10's energies, in HSE06's gap of 2.1 eV, has (+1/−1) at 1.35 eV. That puts (+1/−1) 0.77 eV below HSE06's conduction-band bottom.", "At a charge of +1, it has 4 Te at 2.56 Å, where Al had 4 Te at 2.62 Å. At a charge of −1, it has 3 Te at 2.70 Å, 2 Ag at 2.75 to 3.11 Å and 1 Al at 3.22 Å, where Al had 4 Te at 2.62 Å, and lies 1.9 Å off the site.", "At a charge of −3 at least one starting structure didn't settle, or rearranged the whole cell, and is left out."]}, "run_times": {"this_property": ["Our DFT code, r²SCAN DFPT permittivity and Born charges with their ground state (8 atoms, 75 k-points, 6×6×6 k-mesh for the density and further k-points of its own for the field's response): 1.7 min on 16 vCPUs (Intel Xeon).", "Our DFT code, RPA@r²SCAN dielectric matrix at one q-point with its ground state (8 atoms, 4 k-points, 1,009 empty bands, 150 eV screening cutoff): 32 s on 16 vCPUs (Intel Xeon).", "Our DFT code, DD-RSH-CAM single point (8 atoms, 75 k-points): 45 s on 16 vCPUs (AMD EPYC).", "Our DFT code, DD-RSH-CAM's screened stand-in single point with band energies (8 atoms, 75 k-points, bands at 4 k-points): 61 s on 16 vCPUs (AMD EPYC).", "Our DFT code, r²SCAN single point, 2 runs (8 atoms): 4 s (36 k-points) and 7 s (147 k-points) on 4 vCPUs (AMD EPYC).", "Our DFT code, r²SCAN single point with band energies, 3 runs (8 atoms): from 6 s (36 k-points, bands at 3 k-points) to 15 s (36 k-points, bands at 49 k-points) on 4 vCPUs (AMD EPYC), summing to 27 s.", "Our DFT code, HSE06 single point with band energies (8 atoms, 75 k-points, bands at 4 k-points): 1.8 min on 16 vCPUs (AMD EPYC).", "Our DFT code, r²SCAN DFPT Γ-point phonons, permittivity and Born charges with their ground state (8 atoms, 75 k-points, 6×6×6 k-mesh for the density and further k-points of its own for the field's response): 60 s on 16 vCPUs (AMD EPYC).", "pydefect, finite-size charge corrections, 28 runs: 2 to 3 s each on 4 vCPUs (Intel Xeon), summing to 59 s.", "Its runs, timed or not, include those on the perfect crystal, and the semilocal search for the defect's structures."]}}